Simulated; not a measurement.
{"formula": "CaCu", "space_group": "R-3m", "property": "relaxed structure and formation energy", "method": {"name": "r²SCAN+rVV10", "program": "dft", "known_error": "On layered crystals in our tests, it missed measured formation enthalpies by 0.08 eV per atom and volumes by 1.9% on average. Its competing phases and elements may have used any of our builds. Put on one zero, their energies agreed within 0.13 meV per atom in nine of ten, but about one magnetic run in fifty ended in another state."}, "notes": ["A learned potential took the relaxation's first steps, and DFT finished it. No distortion of lower symmetry was looked for, except any that an order of spins or orbitals brings, so the crystal may be unstable against one.", "The hull is built from a list of measured and predicted phases of these elements, in the same method. Most of those were relaxed by a learned potential and then loosely by DFT, which in a few left the potential's cell as it was.", "In our tests the cohesive energies of 22 transition metals missed by 0.4 eV per atom on average, and a compound carries its elements' errors in proportion.", "The states at the Fermi level are averaged over about 0.1 eV.", "The formation energy is relative to fcc Ca and fcc Cu."], "caution": "Some of these results are doubtful; see the notes after them.", "values": {"formation_energy_eV_per_atom": -0.071, "energy_above_hull_meV_per_atom": 13, "cohesive_energy_eV_per_atom": 3.24, "band_gap_eV": 0.0, "states_at_fermi_level_per_eV_per_atom": 0.54, "unenhanced_sommerfeld_coefficient_mJ_per_K2_per_mol_of_atoms": 1.27, "density_g_per_cm3": 3.29, "volume_Å3_per_atom": 26.16, "magnetic_order": "none", "dimensions_of_bonding": 2, "is_polar": false, "nearest_neighbours_Å": {"Cu–Cu": 2.38, "Ca–Cu": 3.02}, "neighbours": {"Ca": "6 Cu (3 at 3.02 and 3 at 3.03 Å)", "Cu": "3 Cu at 2.38 Å and 6 Ca (3 at 3.02 and 3 at 3.03 Å)"}, "shortest_distances_of_other_pairs_Å": {"Ca–Ca": 3.73}, "lowest_mixture_of_other_formulas": [{"formula": "Ca3Cu2", "space_group": "Cmc2_1", "share_of_atoms": 0.769, "formation_energy_eV_per_atom": -0.071, "structure_is_by_analogy": true}, {"formula": "CaCu5", "space_group": "P6/mmm", "share_of_atoms": 0.231, "formation_energy_eV_per_atom": -0.1, "structure_is_from": "the Materials Project"}], "energy_above_that_mixture_meV_per_atom": 6}, "measured": ["Measured on CaCu (α, Pnma): density 3.52 g/cm³ (X-ray diffraction)."], "structure": {"cell": {"a": 4.124, "c": 21.321}, "sites": [["Ca", "6c", 0, 0, 0.0876], ["Cu", "6c", 0, 0, 0.3329]], "relaxed_in": "r²SCAN+rVV10", "before_relaxation": {"source": "a calculated one from the Alexandria database", "space_group": "R-3m", "cell": {"a": 4.235, "c": 20.692}, "sites": [["Ca", "6c", 0, 0, 0.0873], ["Cu", "6c", 0, 0, 0.3325]]}}, "notes_on_the_results": {"notes": ["The strongest bonds, judged by their lengths, form layers, and the shortest contact between those is Ca–Ca at 4.13 Å.", "The crystal lies 13 meV per atom above another structure of this formula, one from the Materials Project in space group Pnma. That structure has a formation energy of −0.085 eV per atom and 23.2 Å³ per atom, and is listed with 40 atoms in its primitive cell. On its own mesh of k-points, that structure's gap is zero in r²SCAN+rVV10.", "No lower state came from starting with parallel or opposed spins.", "The Ca–Ca contact of 4.13 Å isn't counted as a bond, but is at most 5% longer than the bonds in Ca metal, so the crystal's bonding may well be three-dimensional after all."]}, "run_times": {"relaxation_and_ground_state": ["The learned potential PET-MAD, first guess at the structure, which DFT may not use (4 atoms): 15 s on 4 vCPUs (AMD EPYC).", "r²SCAN+rVV10 single point, 9 runs: from 6 s (4 atoms, 338 k-points, light settings) to 40 s (8 atoms, 169 k-points, spin-polarised, light settings) on 4 vCPUs (Intel Xeon), summing to 2.8 min.", "r²SCAN+rVV10 single point, 2 runs (8 atoms, 196 k-points, spin-polarised, light settings): 14 to 23 s each on 16 vCPUs (Intel Xeon).", "r²SCAN+rVV10 relaxation (4 atoms, 392 k-points, 6 steps): 15 s on 4 vCPUs (Intel Xeon).", "r²SCAN+rVV10 relaxation (4 atoms, 2,048 k-points, 5 steps): 19 s on 16 vCPUs (Intel Xeon).", "r²SCAN+rVV10 single point with band energies (4 atoms, 500 k-points, bands at 213 k-points): 13 s on 4 vCPUs (Intel Xeon).", "Together these used 29 vCPU-minutes."]}}